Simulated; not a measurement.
{"material": "Pm-3m NdZn(110) on P-3m1 PdTe₂(0001)", "family": "joints between two conductors", "design": {"substrate": "PdTe2", "film": "NdZn", "fit": 1}, "method": "One abrupt interface between two stoichiometric slabs in vacuum, at 0 K, with the film strained to the substrate. Indices are on the axes of each space group's standard setting. Each crystal was relaxed beforehand in r²SCAN+rVV10 in VASP. The learned potential PET-MAD ranked its faces and endings, and with D3 chose the arrangement, and but for magnetic metals and some other magnets set the film's thinning and inner displacements and each slab's far face, which DFT holds as they are. r²SCAN+rVV10 in our DFT code (PAW, 480 eV, dipole correction) relaxed up to 6 Å on each side of the interface, and the same atoms of each slab alone, for up to three pairs of endings. The values are those of the pair with the highest work of separation less the cost of its two cuts, which is the potential's less what the bare slabs gain in DFT.", "check_against_measurements": {"summary": "The works were compared with published values for 30 pairs. The 6 pairs of solid elements, whose values rest on estimated surface energies, were 0.27 J/m² off (root mean square), but the 24 of a metal on a carbide, nitride or boride, mostly measured as liquid drops and then raised by 28% (the median by which the solid metals' calculated surface energies exceed their liquids' measured surface tensions), were 1.3 J/m² too high on average, and their differences hardly beat predicting none (1.15 against 1.26 J/m²). The work functions of 41 faces, nearly all of elements, were 0.31 eV off, and 0.11 eV too low on average. Works between other compounds, and the distance, are unchecked. About a fifth of the library was added after this comparison: most of its magnets, ordered alloys and semimetals, every crystal of over 24 atoms, and those with Pr, Nd or a noble gas.", "properties": {"work of separation": {"bar": "missed, with an error in a change of 1.18 J/m², against a bar of 0.45 and 1.44 for predicting no change", "least_change_taken_as_resolved": "1.45 J/m²"}, "contact potential": {"bar": "missed, with an error in a change of 0.41 eV, against a bar of 0.30 and 0.82 for predicting no change", "least_change_taken_as_resolved": "0.45 eV"}}}, "warnings": ["The 4f electrons of Nd are held in the core, as for a trivalent atom, by pslibrary's PAW files with an added f projector that was set by agreement with VASP.", "Nothing tests how far the two crystals would react in time, or whether this interface could be grown. Other faces, endings or oxygen contents can give very different values."], "caution": "Some of these results are doubtful; see the notes after them.", "substrate": {"formula": "PdTe2", "space_group": "P-3m1", "lattice_lengths_A": [4.056, 4.056, 5.169], "face": "(0001)", "cells_in_the_ending": 1, "outer_planes_before_relaxing": "Te, Pd at 1.4 Å, Te at 2.7 Å", "on_the_relaxed_bare_face": "each element's outermost atom lies at a depth of 0.0 Å for Te and 1.4 Å for Pd", "bare_work_function_eV": 4.88}, "film": {"formula": "NdZn", "space_group": "Pm-3m", "lattice_lengths_A": [3.652, 3.652, 3.652], "face": "(110)", "cells_in_the_ending": 1, "outer_planes_before_relaxing": "NdZn, NdZn at 2.6 Å", "on_the_relaxed_bare_face": "each element's outermost atom lies at a depth of 0.0 Å for Nd and 0.3 Å for Zn", "note": "The lattice lengths are the unstrained crystal's, and the bare levels the strained film's.", "bare_work_function_eV": 3.31}, "fit": "4 cells of NdZn(110) on 5 of PdTe₂(0001), with [001] along [1-100], in 71.2 Å² and 85 atoms; the film is strained by −1.8% and −3.8% in the plane and +3.5% along its normal", "values": {"work_of_separation_J_per_m2": 2.09, "shortest_distance_across_A": 2.69, "contact_potential_eV": -1.56}, "standard_errors": {}, "definitions": {"work_of_separation_J_per_m2": "The energy to part the interface into two relaxed slabs, with the film still strained.", "shortest_distance_across_A": "The shortest distance between an atom of the substrate and one of the film.", "contact_potential_eV": "The film's work function less the substrate's, on the bare faces that join."}, "search": ["the learned potential PET-MAD, with D3's dispersion, relaxed 32 placings, and has a work of separation of 2.08 J/m² for this one", "PdTe₂ ends, before relaxing and in one cell of its face, in Te, Pd at 1.4 Å, Te at 2.7 Å", "NdZn ends, before relaxing and in one cell of its face, in NdZn, NdZn at 2.6 Å", "the potential has no spin, and was given La in place of Nd"], "other_endings": [], "bonding": "shortest distance across 2.69 Å (Zn–Te, the film's atom first); contacts within 1.17 times their covalent radii and 0.7 Å of both atoms' shortest: Zn–Te 2.8 per nm² at 2.69–2.70 Å, Nd–Te 14.0 per nm² at 3.05–3.31 Å, Nd–Pd 4.2 per nm² at 3.56–3.73 Å", "structure": {"cell_A": [[0.0, 7.025, 0.0], [-10.139, -3.512, 0.0], [0.0, 0.0, 40.32]], "symbols": "Te Pd Te Te Pd Te Te Pd Te Te Pd Te Te Pd Te Te Pd Te Te Pd Te Te Pd Te Te Pd Te Te Pd Te Te Pd Te Te Pd Te Te Pd Te Te Pd Te Te Pd Te Nd Zn Nd Zn Nd Zn Nd Zn Nd Zn Nd Zn Nd Zn Nd Zn Nd Zn Nd Zn Nd Zn Nd Zn Nd Zn Nd Zn Nd Zn Nd Zn Nd Zn Nd Zn Nd Zn Nd Zn", "substrate_atoms": 45, "positions_from_the_learned_potential_A": [[-6.09, 1.17, 6.62], [-8.11, -0.0, 7.99], [-8.11, 2.34, 9.33], [-6.08, 1.17, 11.8], [-8.11, -0.0, 13.16], [-8.11, 2.34, 14.53], [-6.08, 1.05, 16.84], [-8.12, -0.01, 18.22], [-8.05, 2.35, 19.52], [-2.03, 1.17, 6.62], [-4.06, -0.0, 7.99], [-4.06, 2.34, 9.33], [-2.03, 1.17, 11.8], [-4.06, -0.0, 13.16], [-4.06, 2.34, 14.53], [-2.02, 1.05, 16.84], [-4.05, -0.04, 18.34], [-4.06, 2.28, 19.57], [-4.06, 4.68, 6.62], [-6.09, 3.51, 7.99], [-6.09, -1.17, 9.33], [-4.06, 4.68, 11.8], [-6.08, 3.51, 13.16], [-6.08, -1.17, 14.53], [-4.05, 4.74, 16.96], [-6.04, 3.52, 18.24], [-6.2, -1.23, 20.35], [-8.11, -2.34, 6.62], [-0.0, 7.02, 7.99], [-0.0, 2.34, 9.33], [-8.11, -2.34, 11.8], [0.0, 0.0, 13.16], [0.0, 2.34, 14.53], [-7.97, -2.27, 16.83], [-10.13, 3.5, 18.22], [-0.05, 2.35, 19.52], [-0.0, 4.68, 6.62], [-2.03, 3.51, 7.99], [-2.03, 5.85, 9.33], [0.0, 4.68, 11.8], [-2.03, 3.51, 13.16], [-2.03, 5.85, 14.53], [-0.13, 4.75, 16.83], [-2.07, 3.53, 18.24], [-1.9, 5.79, 20.34], [-9.13, 3.83, 33.7], [-6.59, 2.07, 33.19], [-6.59, 3.81, 30.61], [-9.12, 2.07, 31.11], [-9.12, 3.82, 28.0], [-6.58, 2.07, 28.0], [-6.84, 3.82, 25.5], [-9.12, 2.08, 24.55], [-9.55, -3.19, 21.86], [-6.69, 2.43, 22.93], [-4.06, 3.83, 33.7], [-1.52, 2.07, 33.19], [-1.52, 3.81, 30.61], [-4.05, 2.07, 31.11], [-4.05, 3.82, 28.0], [-1.51, 2.07, 28.0], [-1.27, 3.82, 25.51], [-4.06, 2.37, 24.97], [-4.05, 3.92, 22.23], [-1.42, 2.43, 22.94], [-9.13, 0.32, 33.7], [-6.59, -1.44, 33.19], [-6.59, 0.3, 30.61], [-9.12, -1.45, 31.11], [-9.12, 0.31, 28.0], [-6.58, -1.45, 28.0], [-6.47, 0.32, 25.26], [-9.13, -1.44, 24.55], [-8.69, 0.32, 21.86], [-6.74, -1.86, 22.96], [-4.06, 0.32, 33.7], [-1.52, 5.58, 33.19], [-1.52, 0.3, 30.61], [-4.05, 5.58, 31.11], [-4.05, 0.31, 28.0], [-1.51, 5.58, 28.0], [-1.64, 0.32, 25.27], [-4.06, 5.31, 25.01], [-4.05, 0.32, 22.14], [-1.36, 5.17, 22.96]], "relaxed_positions_A": [[-6.09, 1.17, 6.62], [-8.11, -0.0, 7.99], [-8.11, 2.34, 9.33], [-6.08, 1.17, 11.8], [-8.11, 0.0, 13.16], [-8.11, 2.34, 14.53], [-6.12, 1.1, 16.85], [-8.15, 0.02, 18.26], [-7.98, 2.35, 19.65], [-2.03, 1.17, 6.62], [-4.06, -0.0, 7.99], [-4.06, 2.34, 9.33], [-2.03, 1.17, 11.8], [-4.06, 0.0, 13.16], [-4.06, 2.34, 14.53], [-2.02, 1.09, 16.85], [-4.06, -0.01, 18.29], [-4.06, 2.31, 19.59], [-4.06, 4.68, 6.62], [-6.09, 3.51, 7.99], [-6.09, -1.17, 9.33], [-4.06, 4.68, 11.8], [-6.08, 3.51, 13.16], [-6.08, -1.17, 14.53], [-4.05, 4.75, 16.94], [-6.05, 3.54, 18.24], [-6.09, -1.26, 20.14], [-8.11, -2.34, 6.62], [-0.0, 7.02, 7.99], [-0.0, 2.34, 9.33], [-8.11, -2.34, 11.8], [0.0, 0.0, 13.16], [0.0, 2.34, 14.53], [-8.02, -2.25, 16.88], [-10.11, 3.54, 18.26], [-0.12, 2.35, 19.64], [-0.0, 4.68, 6.62], [-2.03, 3.51, 7.99], [-2.03, 5.85, 9.33], [0.0, 4.68, 11.8], [-2.03, 3.51, 13.16], [-2.03, 5.85, 14.53], [-0.1, 4.77, 16.88], [-2.06, 3.54, 18.25], [-2.01, 5.77, 20.14], [-9.13, 3.72, 33.3], [-6.59, 1.96, 32.8], [-6.59, 3.71, 30.22], [-9.12, 1.96, 30.71], [-9.12, 3.71, 27.6], [-6.58, 1.96, 27.6], [-6.74, 3.68, 25.1], [-9.16, 1.96, 24.39], [-9.68, -3.33, 21.79], [-6.74, 2.43, 22.49], [-4.06, 3.72, 33.3], [-1.52, 1.96, 32.8], [-1.52, 3.71, 30.22], [-4.05, 1.96, 30.71], [-4.05, 3.71, 27.6], [-1.51, 1.96, 27.6], [-1.35, 3.68, 25.11], [-4.05, 2.1, 24.93], [-4.05, 3.84, 22.25], [-1.37, 2.43, 22.5], [-9.13, 0.21, 33.3], [-6.59, -1.55, 32.8], [-6.59, 0.19, 30.22], [-9.12, -1.55, 30.71], [-9.12, 0.2, 27.6], [-6.58, -1.56, 27.6], [-6.52, 0.23, 24.95], [-9.08, -1.56, 24.38], [-8.57, 0.18, 21.79], [-6.75, -1.98, 22.65], [-4.06, 0.21, 33.3], [-1.52, 5.47, 32.8], [-1.52, 0.19, 30.22], [-4.05, 5.47, 30.71], [-4.05, 0.2, 27.6], [-1.51, 5.47, 27.6], [-1.58, 0.23, 24.95], [-4.04, 5.36, 24.88], [-4.05, 0.25, 22.02], [-1.36, 5.05, 22.66]], "largest_force_eV_per_A": 0.029}, "notes_on_the_results": {"warnings": ["In the joined cell, through much of the slab of NdZn, some distances between neighbours have changed by about 0.4 Å beyond any strain, so it may no longer have the structure that is named."]}, "run_times": ["structure search with the learned potential PET-MAD and D3 (85 atoms): 96 s on 16 vCPUs (Intel Xeon).", "r²SCAN+rVV10 relaxation of a slab in our DFT code, 3 runs (40 to 85 atoms): 36 to 420 s each on 16 vCPUs (AMD EPYC).", "r²SCAN+rVV10 single point of a slab in our DFT code, 3 runs (40 to 85 atoms): 61 to 220 s each on 16 vCPUs (AMD EPYC)."]}